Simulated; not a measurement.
{"title": "CCl₄ breaking its C–Cl bond, on bare α-Al₂O₃(1-102)", "sort": "an etchant's dissociation", "process": "chemical etching, by neutral molecules or atoms in a vacuum, with no ions, light or solvent", "equation": "the surface + CCl₄(g) → CCl₃ (near the surface, with no covalent bond to it) + Cl (on 1 Al), where the CCl₃ is held as a cation, with a Bader charge of +0.6", "notation": "A star marks an atom that is bound to the rest of the solid, a dot a dangling bond, and (g) one molecule or atom in the gas.", "surface": "bare α-Al₂O₃(1-102).", "molecules": ["CCl₄, carbon tetrachloride"], "series": [{"series": "A molecule breaks one of its bonds on a bare surface (the surface: bare α-Al₂O₃(1-102))", "what_changes": "the etchant", "here": "CCl₄"}, {"series": "A molecule breaks one of its bonds on a bare surface (the etchant: CCl₄)", "what_changes": "the surface and its site", "here": "bare α-Al₂O₃(1-102)"}], "method": {"slab": "The slab was cut from the bulk crystal, with 3 layers of five planes, of which the lowest is held. Its back is bare and relaxed. For this record DFT relaxed all but the 50 held atoms of the slab's 150 (Al₆₀O₉₀), in a periodic cell of 10.80 by 11.29 Å at 87° (1.22 nm²) that is 27.5 Å high. The cell's sides and the held atoms' places were set beforehand, with our DFT code, another plane-wave PAW code.", "dft": "Plane-wave PAW DFT in VASP 6.6.1, with a cutoff of 500 eV, the Γ point alone, Gaussian smearing of 0.01 eV and a dipole correction. Each gas is one molecule in a box, at the same cutoff. The PAW datasets are VASP's Al, C_GW_new, Cl_h and O_GW_new, whose projectors are applied in real space on slabs. Structures were converged on r²SCAN+rVV10's own forces, to 0.03 eV/Å unless a doubt says otherwise, by our optimiser, in which a learned potential only chooses the next point. Each energy is then a single point from a fresh start, with its total moment held at a whole number. Where a closed shell on a slab had orbitals that polarise easily, or a narrow gap, a start with opposed moments was tried too, and a triplet if that won, if the gap was narrow or, in r²SCAN+rVV10, if one atom had filled and empty levels close together. A molecule with a small gap was tried at other total moments. Other methods began from r²SCAN+rVV10's moments, and on a slab kept an open shell's total. The lowest state is given, and that search can miss a lower one. The values in HSE06-D3(BJ), rev-vdW-DF2 and RPBE are such single points on r²SCAN+rVV10's structures, and not those methods' own minima or saddles. RPBE has no dispersion term, so can put a state that dispersion binds, as it does a large adsorbed molecule, far too high. Short launches in RPBE start each run, seed its spins, and print the charges of r²SCAN+rVV10's orbitals, which they then hold still. Their energies and forces, of which VASP can warn, aren't used. HSE06's exact exchange is on VASP's coarser grid (PRECFOCK = Fast), which by an estimate puts about 1% of such cases off by 0.02 to 0.05 eV, or over 10% of a small value.", "search": "Paths were searched with the potential PET-MAD (PET-MAD-S 1.6, learned from r²SCAN without spin), with D3(BJ) added. From 3 choices of reacting atoms it relaxed 94 poses with the bonds half made, tried to climb from 0 of them to saddles, and drove the bonds from 10 other starts, and found 7 paths, repeats included. 5 of the lowest paths were then tried in DFT. The record gives one that runs downhill from the gas if there is one, and otherwise the lowest, preferring those without side reactions. Each saddle has a negative curvature in DFT, and was followed down on both sides. A lower path, or another reaction altogether, may exist. Any barrier between the gas and the path's start wasn't searched for in DFT. Beside those counts, a second search from 20 new starts, with another learned potential, offered DFT two further paths. The lowest product was sought from poses of the whole gas, and then by 189 relaxations in another learned potential, with the fragments set down at random sites or as in like cases' products. DFT relaxed 2 of the forms that those searches gave. The times that are listed leave out those searches' runs on the potentials.", "zero_point_terms": "They are harmonic, from the vibrations of 15 atoms at and around the reacting bonds, with all the others held. DFT's are from central differences of 0.03 Å, which soften the turning of an X–H, so that a free H₂'s or HF's reads up to about 200i cm⁻¹. "}, "known_errors": ["This sort of step hasn't been checked against measurements. Where 17 saddles from the same search were set against experiments, mostly for small molecules on silicon and metals, r²SCAN+rVV10's energy from the gas was off by 0.38 eV on average (70% of their mean size), and too low in 16. These checks, and any counts of repeated searches, are from calculations in our DFT code, another code. The quickest 26 of 28 steps that were searched afresh in both codes had the same sort of outcome, though in one a search found only a part of the path. Their r²SCAN+rVV10 barriers and other energies differed by a mean 0.018 eV (under 2%), and by at most 0.05 eV but for two reaction energies (0.13 and 0.28 eV), whose searches probably found different products. The other 2 weren't compared.", "In a random 44 steps with a whole barrier, a harder search from another seed moved that by a mean 0.04 eV (3%), and lowered no highest saddle by over 0.05 eV, but in two it found only a barrier 0.3 or 0.5 eV (5 or 48%) higher. Of eight with a partial or stray path, it lowered one by 1.05 eV (75% of those barriers' mean). Of 11 with no barrier, it gave a saddle in one. ", "Energies are electronic ones, extrapolated to no smearing, with no zero-point, thermal or entropy terms and no spin–orbit coupling. They hold for this slab and coverage, and the slab's size wasn't varied for this case.", "The usual search tries only some starts, at nearby pairs of sites, so for a dissociation it can miss a much easier route, such as an attack from another side or by a farther atom."], "doubts": ["Some of these results are doubtful; see the notes after them."], "reacting_bonds": {"mechanism_searched": "One C–Cl bond parts. The halves were drawn towards open atoms of the surface, but are free to end anywhere, or to part further.", "site_and_mechanism": "with Cl drawn to Al and C to O", "bonds_to_break": ["Cl152–C151"], "pairs_that_the_search_drew_together": ["Al131–Cl152", "O143–C151"]}, "outcome": "One saddle was found on the path. The lowest product found with no other bond of the gas parted is CCl₃ (on 2 Al and 1 O) + Cl (on 1 Al).", "values": [{"quantity": "barrier", "definition": "The energy of the saddle less that of the adsorbed complex. The path itself starts 0.07 eV above the latter, and no barrier between those two was calculated.", "eV": {"r²SCAN+rVV10": 1.15, "HSE06-D3(BJ)": 1.42, "rev-vdW-DF2": 1.08, "RPBE": 1.07}, "agreement": "The slab's 3 methods with dispersion span 0.34 eV, or 30% of r²SCAN+rVV10's value.", "zero_point_term_to_add_eV": {"r²SCAN+rVV10": -0.01}}, {"quantity": "saddle's energy from the gas", "definition": "The energy of the saddle less that of the reactants apart. It's negative where the saddle lies below the gas's level.", "eV": {"r²SCAN+rVV10": 0.38, "HSE06-D3(BJ)": 0.58, "rev-vdW-DF2": 0.41, "RPBE": 1.34}, "agreement": "The slab's 3 methods with dispersion agree on the sign, and span 0.20 eV, or 53% of r²SCAN+rVV10's value. RPBE, without dispersion, has the same sign as r²SCAN+rVV10.", "zero_point_term_to_add_eV": {"r²SCAN+rVV10": 0.01}}, {"quantity": "reverse barrier", "definition": "The energy of the saddle less that of the path's end.", "eV": {"r²SCAN+rVV10": 0.11, "HSE06-D3(BJ)": 0.13, "rev-vdW-DF2": 0.11, "RPBE": 0.04}, "agreement": "The slab's 3 methods with dispersion span 0.02 eV, or 18% of r²SCAN+rVV10's value.", "zero_point_term_to_add_eV": {"r²SCAN+rVV10": 0.01}}, {"quantity": "largest rise", "definition": "Each method's own largest rise from one state to a later one, between the reactants and the products, among the states that it calculated. In r²SCAN+rVV10 it's from the adsorbed complex to the saddle.", "eV": {"r²SCAN+rVV10": 1.15, "HSE06-D3(BJ)": 1.42, "rev-vdW-DF2": 1.08, "RPBE": 1.34}, "agreement": "The slab's 3 methods with dispersion span 0.34 eV, or 30% of r²SCAN+rVV10's value.", "zero_point_term_to_add_eV": {"r²SCAN+rVV10": -0.01}}, {"quantity": "adsorption energy", "definition": "The energy of the adsorbed complex less that of the reactants apart. It's negative where the gas binds, before it reacts. Only places near the reacting sites were searched.", "eV": {"r²SCAN+rVV10": -0.77, "HSE06-D3(BJ)": -0.83, "rev-vdW-DF2": -0.67, "RPBE": 0.28}, "agreement": "The slab's 3 methods with dispersion agree on the sign, and span 0.16 eV, or 21% of r²SCAN+rVV10's value. RPBE, without dispersion, has the opposite sign to r²SCAN+rVV10.", "zero_point_term_to_add_eV": {"r²SCAN+rVV10": 0.02}}, {"quantity": "reaction energy", "definition": "The energy of the path's end less that of the reactants apart. It's negative where the step releases energy. The product is the minimum in which this path ends, and may not be the lowest.", "eV": {"r²SCAN+rVV10": 0.26, "HSE06-D3(BJ)": 0.45, "rev-vdW-DF2": 0.3, "RPBE": 1.31}, "agreement": "The slab's 3 methods with dispersion agree on the sign, and span 0.19 eV, or 73% of r²SCAN+rVV10's value. RPBE, without dispersion, has the same sign as r²SCAN+rVV10.", "zero_point_term_to_add_eV": {"r²SCAN+rVV10": 0.01}}, {"quantity": "reaction energy to the lowest product found", "definition": "The energy of the same bond's splitting, to the lowest product of a separate search over sites and conformers, which a learned potential proposed and DFT relaxed. No path to that product was calculated. This case's series take this value. In it C151 is bonded to O141, Cl153, Cl154 and Cl155; Cl152 is bonded to Al137.", "eV": {"r²SCAN+rVV10": -2.29, "HSE06-D3(BJ)": -2.35, "rev-vdW-DF2": -2.07, "RPBE": -0.88}, "agreement": "The slab's 3 methods with dispersion agree on the sign, and span 0.28 eV, or 12% of r²SCAN+rVV10's value. RPBE, without dispersion, has the same sign as r²SCAN+rVV10."}], "rate_constants": {"about": "log₁₀ of rates in s⁻¹ over one saddle at one site, by harmonic transition-state theory. Each takes its method's energies, and r²SCAN+rVV10's quantum vibrations of the atoms that the zero-point terms cover, with those under 50 cm⁻¹ raised to that. The spread is that of the methods with dispersion. It isn't the whole error, since tunnelling, other paths, anharmonic motion and the other atoms' entropy are left out. None is given where a barrier is too low for the theory, or from a molecule that the method binds by under 3kT. They haven't been checked against measurements, and aren't rates of growth or etching.", "tables": [{"of": "From the gas over the saddle. It's for a free site and an ideal gas at 1 Torr, and holds while adsorbed molecules mostly desorb again. None is given where they would mostly fill the site.", "rates": [{"celsius": 25, "log10_per_second": {"r²SCAN+rVV10": null, "HSE06-D3(BJ)": null, "rev-vdW-DF2": -6.3, "RPBE": -22.0}}, {"celsius": 250, "log10_per_second": {"r²SCAN+rVV10": -2.4, "HSE06-D3(BJ)": -4.3, "rev-vdW-DF2": -2.7, "RPBE": -11.7}, "spread_in_decades": 1.9}, {"celsius": 600, "log10_per_second": {"r²SCAN+rVV10": -0.4, "HSE06-D3(BJ)": -1.6, "rev-vdW-DF2": -0.6, "RPBE": -6.0}, "spread_in_decades": 1.2}]}, {"of": "From the adsorbed complex over the saddle. The molecule can desorb instead, so this doesn't rank gases by how readily they react.", "rates": [{"celsius": 25, "log10_per_second": {"r²SCAN+rVV10": -6.6, "HSE06-D3(BJ)": -11.1, "rev-vdW-DF2": -5.4, "RPBE": null}, "spread_in_decades": 5.7}, {"celsius": 250, "log10_per_second": {"r²SCAN+rVV10": 1.8, "HSE06-D3(BJ)": -0.7, "rev-vdW-DF2": 2.5, "RPBE": null}, "spread_in_decades": 3.2}, {"celsius": 600, "log10_per_second": {"r²SCAN+rVV10": 6.3, "HSE06-D3(BJ)": 4.8, "rev-vdW-DF2": 6.7, "RPBE": null}, "spread_in_decades": 1.9}]}, {"of": "Backwards from the path's end over the saddle.", "rates": [{"celsius": 25, "log10_per_second": {"r²SCAN+rVV10": 10.0, "HSE06-D3(BJ)": 9.8, "rev-vdW-DF2": 10.1, "RPBE": 11.3}, "spread_in_decades": 0.3}, {"celsius": 250, "log10_per_second": {"r²SCAN+rVV10": 10.9, "HSE06-D3(BJ)": 10.7, "rev-vdW-DF2": 10.9, "RPBE": 11.6}, "spread_in_decades": 0.2}, {"celsius": 600, "log10_per_second": {"r²SCAN+rVV10": 11.3, "HSE06-D3(BJ)": 11.3, "rev-vdW-DF2": 11.3, "RPBE": 11.8}, "spread_in_decades": 0.0}]}]}, "states": {"about": "All of these are r²SCAN+rVV10's, unless a key names another method. An atom's number is its place in the cell, and a bonded neighbour is any atom within about 1.3 times the sum of the covalent radii, which at a saddle can be a mere contact. Energies count from the surface before the step, with any arriving gas far away. An imaginary wavenumber is from DFT's curvature along a direction that the optimiser's model gave, so its size is roughly a lower limit. A slab's gap and edges are those of the whole thin slab at its k-points, surface states and underside included, so they aren't the material's own. Where a molecule has no bound empty level, its LUMO is a state of its box. The dipole is the whole cell's, and is positive where its positive end is on top. Bader's charges are from VASP's smooth valence density, in basins that critic2 found, and in tests lay up to 0.23 e from those of our DFT code (about 6% of Si's, and 10% of H's). ", "in_order": [{"state": "the surface before the step", "is": "a minimum", "bonded_neighbours_Å": {"Al131": "O141 1.77, O146 1.83, O101 1.87, O121 1.89, O126 1.98", "O143": "Al133 1.77, Al138 1.83, Al113 1.93"}, "bader_charges_e": {"Al131": 2.49, "O143": -1.65}, "gap_eV": {"r²SCAN+rVV10": 4.77, "HSE06-D3(BJ)": 5.75}, "band_edges_from_the_vacuum_eV": {"r²SCAN+rVV10": {"highest_filled": -6.57, "lowest_empty": -1.81}, "HSE06-D3(BJ)": {"highest_filled": -7.39, "lowest_empty": -1.64}}, "dipole_e_Å": -0.01}, {"state": "the arriving gas", "is": "a molecule of CCl₄", "lengths_Å": {"Cl152–C151": 1.77}, "bonded_neighbours_Å": {"C151": "Cl155 1.77, Cl154 1.77, Cl152 1.77, Cl153 1.77", "Cl152": "C151 1.77"}, "bader_charges_e": {"C151": 0.5, "Cl152": -0.12}, "homo_lumo_gap_eV": {"r²SCAN+rVV10": 5.34, "HSE06-D3(BJ)": 6.58}}, {"state": "the adsorbed complex", "is": "a minimum off the path, the lowest that was found with the gas whole, which may lie at another site", "energy_eV": -0.77, "lengths_Å": {"Cl152–C151": 1.8, "Cl152–Al134": 2.67, "Cl153–Al136": 2.69}, "bonded_neighbours_Å": {"Al134": "O144 1.78, O149 1.84, O124 1.89, O104 1.89, O129 2.00, Cl152 2.67", "Al136": "O147 1.78, O141 1.83, O106 1.90, O130 1.91, O124 1.99, Cl153 2.69", "C151": "Cl154 1.75, Cl155 1.76, Cl153 1.79, Cl152 1.80", "Cl152": "C151 1.80, Al134 2.67", "Cl153": "C151 1.79, Al136 2.69"}, "bader_charges_e": {"Al134": 2.5, "Al136": 2.5, "C151": 0.49, "Cl152": -0.17, "Cl153": -0.16, "sum over the atoms from the gas": -0.03}, "gap_eV": {"r²SCAN+rVV10": 3.07, "HSE06-D3(BJ)": 4.46}, "dipole_e_Å": 0.32, "other_bonds_since_the_reactants": "Al134–Cl152 and Al136–Cl153 formed"}, {"state": "the path's start", "is": "a minimum", "energy_eV": -0.7, "lengths_Å": {"Cl152–C151": 1.78, "Al131–Cl152": 2.79, "O143–C151": 3.57}, "other_bonds_since_the_reactants": "Al138–Cl153 formed"}, {"state": "the saddle", "is": "a saddle", "energy_eV": 0.38, "lengths_Å": {"Cl152–C151": 3.82, "Al131–Cl152": 2.22, "O143–C151": 3.14}, "bonded_neighbours_Å": {"Al131": "O141 1.80, O146 1.84, O121 2.00, O126 2.09, O101 2.21, Cl152 2.22", "O143": "Al133 1.77, Al138 1.83, Al113 1.97", "C151": "Cl153 1.63, Cl155 1.65, Cl154 1.67", "Cl152": "Al131 2.22"}, "bader_charges_e": {"Al131": 2.5, "O143": -1.64, "C151": 0.39, "Cl152": -0.82, "sum over the atoms from the gas": -0.17}, "gap_eV": {"r²SCAN+rVV10": 0.54, "HSE06-D3(BJ)": 1.35}, "dipole_e_Å": 0.64}, {"state": "the path's end", "is": "a minimum", "energy_eV": 0.26, "lengths_Å": {"Cl152–C151": 4.22, "Al131–Cl152": 2.27, "O143–C151": 3.07}, "bonded_neighbours_Å": {"Al131": "O141 1.79, O146 1.84, O121 1.98, O126 2.06, O101 2.13, Cl152 2.27", "O143": "Al133 1.77, Al138 1.84, Al113 1.98", "C151": "Cl155 1.64, Cl153 1.65, Cl154 1.68", "Cl152": "Al131 2.27"}, "bader_charges_e": {"Al131": 2.5, "O143": -1.63, "C151": 0.38, "Cl152": -0.71, "sum over the atoms from the gas": -0.11}, "gap_eV": {"r²SCAN+rVV10": 0.65, "HSE06-D3(BJ)": 1.45}, "dipole_e_Å": 0.55}]}, "structures": {"about": "Positions in Å of the reacting groups and the atoms that hold them, with the vacuum along +z. The minima and saddles are r²SCAN+rVV10's. The slab is periodic in its plane, so two bonded atoms may be printed a cell apart.", "the path's start": "O101 2.38 0.94 12.86; Al113 5.45 0.13 13.31; O121 4.72 1.79 14.07; O126 3.96 -0.71 14.08; Al131 3.09 0.99 14.61; Al133 7.26 -1.27 14.57; Al138 6.61 2.00 14.63; O141 2.18 2.49 14.98; O143 6.39 0.21 14.98; O146 1.73 -0.17 15.00; C151 5.17 1.48 18.09; Cl152 3.62 1.68 17.26; Cl153 6.41 2.49 17.24; Cl154 5.67 -0.20 18.09; Cl155 5.03 2.09 19.74", "the saddle": "O101 2.39 0.92 12.87; Al113 5.39 0.13 13.32; O121 4.73 1.79 14.07; O126 3.96 -0.73 14.10; Al131 3.13 0.99 14.95; Al133 7.27 -1.26 14.53; Al138 6.57 2.00 14.56; O141 2.17 2.50 14.99; O143 6.43 0.23 14.99; O146 1.69 -0.17 15.00; C151 7.52 -0.08 17.92; Cl152 3.91 0.78 17.02; Cl153 8.60 0.86 17.14; Cl154 7.33 -1.68 17.49; Cl155 6.42 0.60 18.95", "the path's end": "O101 2.39 0.92 12.88; Al113 5.41 0.13 13.32; O121 4.74 1.79 14.08; O126 3.96 -0.73 14.10; Al131 3.12 0.98 14.88; Al133 7.26 -1.27 14.54; Al138 6.59 2.00 14.57; O141 2.17 2.50 14.98; O143 6.43 0.22 15.01; O146 1.69 -0.18 14.99; C151 7.78 -0.34 17.71; Cl152 3.78 0.82 17.05; Cl153 8.80 0.91 17.39; Cl154 8.28 -1.89 17.32; Cl155 6.23 -0.04 18.14"}, "notes_on_the_results": {"doubts": ["At the saddle none of the step's own bonds is clearly forming or breaking: each is either well beyond a bond's length or little changed by the unstable mode, in which Cl155 moves most. So it's either a very loose saddle or that of another motion on the way, such as a group's turning. Values that rest on it are this path's, and a better path may lie lower."]}, "run_times": ["search for the step's paths with the learned potential PET-MAD and D3(BJ) (155 atoms): 4,478 s on 16 vCPUs (AMD EPYC).", "starts for a second search with the learned potential PET-MAD and D3(BJ) (155 atoms): 829 s on 8 vCPUs (AMD EPYC).", "searches for saddles and their ends with a learned potential, and not DFT (155 atoms): 108 s on one shared H100.", "single points on a second search's paths with the learned potential PET-MAD and D3(BJ) (155 atoms): 95 s on 4 vCPUs (Intel Xeon).", "r²SCAN+rVV10 relaxation in VASP, with the learned potential PET-MAD choosing the steps, 5 runs (150 to 155 atoms): 322 to 1,476 s each on 32 vCPUs (AMD EPYC, Intel Xeon).", "r²SCAN+rVV10 single point in VASP, after a rough start in RPBE, 8 runs (150 to 155 atoms): 234 to 5,807 s each on 32 vCPUs (AMD EPYC, Intel Xeon).", "r²SCAN+rVV10 relaxation of a molecule in VASP, with the learned potential PET-MAD choosing the steps (5 atoms): 135 s on 8 vCPUs (AMD EPYC).", "r²SCAN+rVV10 single point of a molecule in VASP, after a rough start in RPBE (5 atoms): 155 s on 8 vCPUs (AMD EPYC).", "r²SCAN+rVV10 search for saddles and their ends in VASP, with the learned potential PET-MAD choosing the steps (155 atoms): 69,769 s on 32 vCPUs (AMD EPYC).", "rev-vdW-DF2 single point in VASP, after a rough start in RPBE, 5 runs (150 to 155 atoms): 283 to 925 s each on 16 vCPUs (AMD EPYC).", "RPBE single point in VASP, after a rough start in RPBE, 5 runs (150 to 155 atoms): 199 to 1,340 s each on 16 vCPUs (AMD EPYC).", "HSE06-D3(BJ) single point in VASP, after a rough start in RPBE, 5 runs (150 to 155 atoms): 560 to 4,704 s each on 32 vCPUs (AMD EPYC).", "rev-vdW-DF2 single point of a molecule in VASP, after a rough start in RPBE (5 atoms): 35 s on 8 vCPUs (AMD EPYC).", "RPBE single point of a molecule in VASP, after a rough start in RPBE (5 atoms): 22 s on 8 vCPUs (AMD EPYC).", "HSE06-D3(BJ) single point of a molecule in VASP, after a rough start in RPBE (5 atoms): 29 s on 8 vCPUs (AMD EPYC).", "r²SCAN+rVV10 force constants by finite differences in VASP, 4 runs (150 to 155 atoms): 5,904 to 9,194 s each on 32 vCPUs (AMD EPYC, Intel Xeon).", "r²SCAN+rVV10 force constants by finite differences in VASP (5 atoms): 765 s on 8 vCPUs (AMD EPYC)."]}